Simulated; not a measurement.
{"series": "Guests put into the same voids of amorphous W₂C, in which only the guest changes", "guest": "Al", "host": "amorphous W₂C", "what": "One extra Al atom, put in turn into each cell's roomiest void and the roomiest that lies 4.5 Å or more from that, and the lowest way that was found out of the place in which it comes to rest. That can be the site of a host atom, which it has pushed away. These are single hops, often uphill or with neighbours moving too, and not a path across the film.", "method": "Plane-wave PAW DFT in our DFT code, in neutral cells at the host's own lattice, with a Gaussian smearing of 0.1 eV and no vibrational terms. r²SCAN relaxed the atoms to about 0.025 eV/Å, and ran climbing-image elastic bands to 0.06, at the one k-point (¼, ¼, ¼) and without the program's default test that a top has only one unstable direction. Its energies are single points with a search for lower electronic states, on a shifted 2×2×2 mesh, with a smooth cutoff centred on 510 eV, and are extrapolated to no smearing. PBEsol and RPBE have the same structures, scaled to the host's volume in that functional, with no relaxation or search of their own, so a very low barrier can come out negative. They start from r²SCAN's state, or for a foreign guest from V to Ni afresh, with a moment on it.", "search": "The learned potential PET-MAD-S 1.6 let the guest fall, up to six times, to any lower state that it found within 2 Å or behind a barrier under 0.3 eV. It then pulled it in up to 16 directions until it rested in a well 2 Å or more away, and relaxed up to six of those paths. r²SCAN ran up to four of the lowest. From r²SCAN's start, another learned potential then made bands to up to 32 points around the guest, and r²SCAN ran up to three of the lowest. Where r²SCAN met a lower start, both searches proposed again from there, for up to six rounds in all. r²SCAN's lowest band from the last start that moves the guest 1.8 Å or more is given, with any that ends in a well preferred.", "definitions": "The solution energy is the cell's with the guest, less the host's and that of an atom of the guest's element. Where the host relaxed to a lower state once the guest was taken out, that state is the reference (host_settled_by_eV). The barrier is the path's top over its start, and the top over the element is the sum of those two. Any settling of the glass along the path counts in its top and end. An element's reference is its crystal, relaxed in each functional: face-centred cubic Al. A rate is (kT/h) exp(−barrier/kT), with that prefactor assumed, for a guest that is already at the start. It ignores the hop back, and so is no rate of diffusion. Neighbours lie within 0.45 Å of the sum of the two covalent radii. Charges and volumes are Bader's, and are null where the program warned of unstable basins at or beside the guest, and for Be, whose charges proved erratic. Moments are Hirshfeld's, and in a host that is otherwise no magnet a small one on the cell alone may be an artefact. atoms_near lists those within 3.6 Å of the guest, by their x, y and z from it in Å. band is at the one k-point, and gives each image's distance of the guest from its start in Å, and its energy in eV. Of the other bands, an unfinished one was usually stopped as too high, so its top is no saddle, and one to no well ends under 0.05 eV below its top. band's_warnings are the program's own codes. estimated_change_at_a_relaxed_volume_eV comes from the pressures and the bulk modulus, and isn't included in any value.", "lab_check": "This missed its check. It rests on three loose measurements of Cu's activation energy, with a mark of 25% on average. The last probably includes the energy of solution, and our mean top over the element is 58% under it. We found no value that we could use for amorphous Ta–N, Ta–Si–N, Ti–Si–N, W–N or a carbide. In 32 scored cases in metallic glasses the same barrier was on average 53% off, and too low in all. So these single hops' barriers and rates shouldn't be taken for those of long-range diffusion. No solution energy was checked.", "known_errors": "Sites differ, so in nitrides and carbides a case's mean solution energy has a standard error of about 0.24 eV (34% of its typical size), and its mean barrier one of 0.23 eV (18%). In other hosts those are 0.16 eV (26%) and 0.18 eV (16%). A missed path leaves a barrier too high, and a missed site leaves a solution energy too high and usually its barrier too low. A settling of the glass that no run exposed counts as binding, and leaves a solution energy too low. The later rounds of the search lowered the first round's top by over 0.1 eV in 161 of 791 voids. In 5% of hops the motion across the top is chiefly the host's, so the barrier of the guest's own step may differ. In 15 cases, a search twice as hard from another seed moved 90 solution energies by a mean of 0.24 eV (31% of their mean size): 22 down and 14 up by over 0.1 eV, and at worst by 2.0. It moved 88 barriers by a mean of 0.29 eV (22% of their mean size): 22 down and 24 up by over 0.1 eV, and at worst by 2.5. It moved those 15 cases' mean barriers by a mean of 0.16 eV (12% of their mean size). Going from the one k-point to the mesh moved 1309 barriers of voids and vacancies by a mean of 0.05 eV (5% of their mean size), and a 3×3×3 mesh then moved 16 voids' barriers by a mean of 0.02 eV (1% of their mean size). VASP's r²SCAN, on the same structures, differed from 23 barriers by a mean of 0.005 eV (0.5% of their mean size). The test of a top's order left 13 voids' barriers unchanged, 12 of them in metallic glasses. Three more, in trial cells of nitrides, gave no comparison, as the repeat found a lower start. No larger cell was tried.", "the_host": {"cells": "3 periodic cells with no surface, chosen from four or five for a low energy and no strong Bragg peak, though so small a cell can be partly ordered or demixed. Learned potentials quenched them from the melt (NEP89, under 1 GPa, at about 200 and 800 K/ps). The learned PET-MAD-S 1.6 annealed each briefly and kept whichever of 510 or more local disturbances, swaps of unlike atoms among them, lowered it, and r²SCAN relaxed it to about zero stress. Such a glass can still settle further, and a deposited film can be more porous, less pure or crystalline.", "atoms_in_a_cell": {"C": 36, "W": 72}, "in_r²SCAN_without_spin": {"density_g_cm3": 16.52, "one_cell's_rough_bulk_modulus_GPa": 310, "states_at_the_Fermi_level_per_eV_and_atom": 0.44, "mean_Bader_charges_e": {"C": -1.6, "W": 0.8}}}, "over_the_voids": {"solution_energy_eV": {"count": 6, "mean": {"r²SCAN": 0.29, "PBEsol": 0.17, "RPBE": 0.35}, "r²SCAN's_range": [-0.23, 0.84], "r²SCAN's_standard_error": 0.19, "methods'_agreement_beyond_0.05_eV": {"on_each_member's_sign": {"agree": 6, "disagree": 0}, "on_each_pair's_order": {"agree": 14, "disagree": 0, "too_close_to_tell": 1}}}, "barrier_eV": {"count": 6, "mean": {"r²SCAN": 2.06, "PBEsol": 2.08, "RPBE": 1.94}, "r²SCAN's_range": [1.7, 2.94], "r²SCAN's_standard_error": 0.19, "methods'_agreement_beyond_0.05_eV": {"on_each_member's_sign": {"agree": 6, "disagree": 0}, "on_each_pair's_order": {"agree": 10, "disagree": 3, "too_close_to_tell": 2}}}, "top_over_the_element_eV": {"count": 6, "mean": {"r²SCAN": 2.35, "PBEsol": 2.25, "RPBE": 2.29}, "r²SCAN's_range": [1.47, 2.71], "r²SCAN's_standard_error": 0.19, "methods'_agreement_beyond_0.05_eV": {"on_each_member's_sign": {"agree": 6, "disagree": 0}, "on_each_pair's_order": {"agree": 9, "disagree": 3, "too_close_to_tell": 3}}}}, "voids": [{"cell": 1, "doubts": ["Some of these results are doubtful; see the notes after them."], "solution_energy_eV": {"r²SCAN": 0.84, "PBEsol": 0.69, "RPBE": 0.86}, "barrier_eV": {"r²SCAN": 1.74, "PBEsol": 1.84, "RPBE": 1.67}, "top_over_the_element_eV": {"r²SCAN": 2.58, "PBEsol": 2.53, "RPBE": 2.53}, "end_over_start_eV": {"r²SCAN": 1.08, "PBEsol": 1.28, "RPBE": 1.08}, "log10_of_the_hop's_rate_per_s": {"100 °C": {"r²SCAN": -10.6, "PBEsol": -12.0, "RPBE": -9.7, "spread": 2.3}, "400 °C": {"r²SCAN": 0.1, "PBEsol": -0.6, "RPBE": 0.6, "spread": 1.2}}, "host_settled_by_eV": {"r²SCAN": 0.63}, "in_r²SCAN": {"start's_distance_from_the_void_Å": 0.4, "at_the_start": {"neighbours": {"C": {"count": 3, "shortest_Å": 2.16, "mean_Å": 2.23}, "W": {"count": 10, "shortest_Å": 2.46, "mean_Å": 2.77}}, "charge_e": 2.04, "volume_Å³": 4.8, "moment_μB": 0.0, "atoms_near": "C 1.82 -1.15 -0.01; C 0.77 2.08 0.24; C -2.12 0.08 -0.86; W -0.58 0.03 -2.39; W 2.28 0.65 0.92; W 0.75 -1.70 1.74; W -1.63 2.03 0.00; W -2.07 -1.78 0.07; W -1.72 -0.26 2.20; W 0.74 -2.62 -1.06; W 1.18 2.02 -1.77; W 0.26 1.97 2.25; C 1.47 0.20 2.74; W 2.45 -0.57 -1.89; C -1.81 1.82 2.16; C -1.18 -2.49 2.05"}, "host_atoms_displaced_over_1_Å_at_the_start": {}, "estimated_change_at_a_relaxed_volume_eV": {"solution_energy": -0.05, "barrier": -0.05}, "at_the_top": {"neighbours": {"C": {"count": 4, "shortest_Å": 2.02, "mean_Å": 2.29}, "W": {"count": 9, "shortest_Å": 2.58, "mean_Å": 2.93}}, "charge_e": 2.08, "volume_Å³": 5.4, "moment_μB": 0.0, "atoms_near": "C -1.92 0.13 0.62; C 0.73 1.92 1.11; C -0.96 0.57 -2.12; C 1.95 -0.99 1.00; W 0.84 -0.54 -2.38; W -1.45 2.08 1.02; W 1.53 2.15 -0.76; W 1.03 -2.57 -0.01; W -1.86 -1.83 1.09; W 2.92 -0.55 -0.78; W 2.43 0.81 1.85; W 0.89 -1.46 2.73; W -2.85 0.03 -1.51; C -0.91 -3.45 0.08; W -1.74 -0.20 3.13"}, "moving_most_across_the_top": "C, 2.4 Å from the guest", "at_the_end": {"neighbours": {"C": {"count": 2, "shortest_Å": 2.06, "mean_Å": 2.07}, "W": {"count": 8, "shortest_Å": 2.62, "mean_Å": 2.92}}, "charge_e": 1.96, "volume_Å³": 6.5, "moment_μB": 0.0}, "jump_Å": 2.04, "neighbours_left_behind": 8, "other_atoms_that_moved_over_1_Å": ["W 2.2", "W 1.8"], "band": [[0.0, 0.0], [0.1, 0.53], [0.5, 1.23], [0.6, 1.2], [0.7, 1.17], [1.1, 1.73], [1.2, 1.39], [1.4, 0.95], [1.6, 1.69], [2.0, 1.34], [2.0, 0.91]], "other_bands'_tops_eV": ["3.03", "3.10", "3.22 (unfinished)", "3.32 (unfinished)"], "moved_with_spin": false, "rise_in_the_cell's_pressure_from_start_to_top_GPa": 0.77}, "notes_on_the_results": {"doubts": ["The host settled by 0.6 eV around this guest, so its cell is no longer quite the one that other guests met."]}}, {"cell": 1, "doubts": ["Some of these results are doubtful; see the notes after them."], "solution_energy_eV": {"r²SCAN": 0.7, "PBEsol": 0.49, "RPBE": 0.76}, "barrier_eV": {"r²SCAN": 1.96, "PBEsol": 2.04, "RPBE": 1.85}, "top_over_the_element_eV": {"r²SCAN": 2.66, "PBEsol": 2.53, "RPBE": 2.61}, "end_over_start_eV": {"r²SCAN": 1.33, "PBEsol": 1.34, "RPBE": 1.2}, "log10_of_the_hop's_rate_per_s": {"100 °C": {"r²SCAN": -13.6, "PBEsol": -14.6, "RPBE": -12.1, "spread": 2.5}, "400 °C": {"r²SCAN": -1.6, "PBEsol": -2.1, "RPBE": -0.7, "spread": 1.4}}, "host_settled_by_eV": {"r²SCAN": 0.7}, "in_r²SCAN": {"start's_distance_from_the_void_Å": 0.9, "at_the_start": {"neighbours": {"C": {"count": 2, "shortest_Å": 1.94, "mean_Å": 2.11}, "W": {"count": 10, "shortest_Å": 2.36, "mean_Å": 2.77}}, "charge_e": 2.1, "volume_Å³": 4.7, "moment_μB": 0.0}, "host_atoms_displaced_over_1_Å_at_the_start": {"C": 1}, "rise_in_the_cell's_pressure_on_insertion_GPa": 1.54, "estimated_change_at_a_relaxed_volume_eV": {"solution_energy": -0.04, "barrier": -0.05}, "at_the_top": {"neighbours": {"C": {"count": 3, "shortest_Å": 1.99, "mean_Å": 2.11}, "W": {"count": 7, "shortest_Å": 2.55, "mean_Å": 2.77}}, "charge_e": 2.22, "volume_Å³": 4.7, "moment_μB": 0.0, "atoms_near": "C -1.21 -1.17 1.06; C 0.52 1.85 -0.59; C 1.51 -1.72 -0.39; W -0.46 -2.48 -0.32; W 2.42 1.16 0.21; W -0.75 1.38 -2.25; W 0.72 1.24 2.36; W -1.90 0.57 1.96; W -1.46 2.48 0.17; W 1.22 -1.13 -2.48; C 1.54 -0.83 2.62; W -1.73 -1.60 -2.48; W -0.38 -1.55 3.08; C -0.44 -0.26 -3.49; W -3.21 0.63 -1.33; W 2.15 1.83 -2.15"}, "moving_most_across_the_top": "W, 2.7 Å from the guest", "at_the_end": {"neighbours": {"C": {"count": 3, "shortest_Å": 2.02, "mean_Å": 2.05}, "W": {"count": 8, "shortest_Å": 2.59, "mean_Å": 2.92}}, "charge_e": 2.27, "volume_Å³": 4.6, "moment_μB": 0.0}, "jump_Å": 2.58, "neighbours_left_behind": 6, "other_atoms_that_moved_over_1_Å": ["W 2.5"], "band": [[0.0, 0.0], [0.0, 0.15], [0.1, 0.38], [0.4, 0.54], [1.1, 0.74], [1.3, 0.65], [1.5, 0.82], [1.9, 1.36], [2.2], [2.4, 1.81], [2.6, 1.55]], "other_bands'_tops_eV": ["2.72 (unfinished)", "2.79 (unfinished)", "2.82 (unfinished)", "3.61 (unfinished)", "3.64 (unfinished)"], "proposed_paths_that_gave_no_band": 1, "moved_with_spin": false, "rise_in_the_cell's_pressure_from_start_to_top_GPa": 0.81}, "notes_on_the_results": {"doubts": ["The host settled by 0.7 eV around this guest, so its cell is no longer quite the one that other guests met."]}}, {"cell": 2, "solution_energy_eV": {"PBEsol": 0.12, "RPBE": 0.34}, "barrier_eV": {"PBEsol": 1.85, "RPBE": 1.86}, "top_over_the_element_eV": {"PBEsol": 1.97, "RPBE": 2.2}, "end_over_start_eV": {"PBEsol": 1.71, "RPBE": 1.73}, "log10_of_the_hop's_rate_per_s": {"100 °C": {"r²SCAN": -15.9, "PBEsol": -12.1, "RPBE": -12.3, "spread": 3.8}, "400 °C": {"r²SCAN": -2.8, "PBEsol": -0.7, "RPBE": -0.8, "spread": 2.1}}, "in_r²SCAN": {"start's_distance_from_the_void_Å": 1.4, "at_the_start": {"neighbours": {"C": {"count": 2, "shortest_Å": 2.02, "mean_Å": 2.1}, "W": {"count": 8, "shortest_Å": 2.48, "mean_Å": 2.76}}, "charge_e": 2.11, "volume_Å³": 4.9, "moment_μB": 0.0, "atoms_near": "C -0.80 -0.59 1.75; C -0.23 1.15 -1.85; W 2.25 -1.00 -0.30; C 0.67 -1.86 -1.57; W -1.31 -1.00 -2.04; W -2.54 0.21 0.72; W -0.80 2.59 -0.14; W 1.65 1.92 -1.09; W -0.56 1.38 2.37; C 2.44 -0.14 1.57; W 1.03 -1.49 2.29; W 1.17 -0.28 -2.87; W -1.57 -2.55 1.56; C -3.24 -0.31 -1.20; W -2.41 1.53 -2.05"}, "host_atoms_displaced_over_1_Å_at_the_start": {"C": 4, "W": 1}, "rise_in_the_cell's_pressure_on_insertion_GPa": 1.98, "estimated_change_at_a_relaxed_volume_eV": {"solution_energy": -0.05, "barrier": -0.03}, "at_the_top": {"neighbours": {"C": {"count": 1, "shortest_Å": 1.93, "mean_Å": 1.93}, "W": {"count": 6, "shortest_Å": 2.5, "mean_Å": 2.65}}, "charge_e": 1.94, "volume_Å³": 5.8, "moment_μB": 0.0, "atoms_near": "C 0.49 -0.19 -1.86; W -1.93 -1.24 0.99; W 0.48 2.45 0.53; W 0.31 0.05 2.54; W 2.32 0.73 -0.98; W -1.79 0.10 -1.95; C -0.13 -1.92 1.85; C 2.32 -0.73 1.59; C -1.57 2.50 0.19; W -0.63 -2.37 -1.79; C 1.23 2.62 -1.43; C -2.60 -1.75 -0.96; W -2.01 1.80 1.99; W 2.53 -2.22 -0.02; W 2.54 1.46 1.79"}, "moving_most_across_the_top": "the guest", "at_the_end": {"neighbours": {"C": {"count": 2, "shortest_Å": 2.06, "mean_Å": 2.13}, "W": {"count": 7, "shortest_Å": 2.46, "mean_Å": 2.69}}, "charge_e": 1.98, "volume_Å³": 5.4, "moment_μB": 0.0}, "jump_Å": 2.36, "neighbours_left_behind": 5, "other_atoms_that_moved_over_1_Å": ["W 1.8", "C 1.2"], "band": [[0.0, 0.0], [0.0, 0.43], [0.1, 0.52], [0.4, 1.57], [0.8, 1.66], [1.5, 2.13], [2.4, 1.84]], "other_bands'_tops_eV": ["3.18", "3.21", "3.60", "2.99 (to no well)", "3.51 (unfinished)"], "moved_with_spin": false, "rise_in_the_cell's_pressure_from_start_to_top_GPa": 0.43}}, {"cell": 2, "solution_energy_eV": {"r²SCAN": -0.23, "PBEsol": -0.33, "RPBE": -0.15}, "barrier_eV": {"r²SCAN": 1.7, "PBEsol": 1.65, "RPBE": 1.59}, "top_over_the_element_eV": {"r²SCAN": 1.47, "PBEsol": 1.33, "RPBE": 1.44}, "end_over_start_eV": {"r²SCAN": 1.38, "PBEsol": 1.38, "RPBE": 1.35}, "log10_of_the_hop's_rate_per_s": {"100 °C": {"r²SCAN": -10.0, "PBEsol": -9.4, "RPBE": -8.5, "spread": 1.5}, "400 °C": {"r²SCAN": 0.4, "PBEsol": 0.8, "RPBE": 1.3, "spread": 0.9}}, "in_r²SCAN": {"start's_distance_from_the_void_Å": 0.6, "at_the_start": {"neighbours": {"C": {"count": 2, "shortest_Å": 2.08}, "W": {"count": 8, "shortest_Å": 2.55, "mean_Å": 2.69}}, "charge_e": 2.09, "volume_Å³": 4.8, "moment_μB": 0.0}, "host_atoms_displaced_over_1_Å_at_the_start": {"C": 2}, "rise_in_the_cell's_pressure_on_insertion_GPa": 2.06, "estimated_change_at_a_relaxed_volume_eV": {"solution_energy": -0.06, "barrier": -0.05}, "at_the_top": {"neighbours": {"C": {"count": 3, "shortest_Å": 2.01, "mean_Å": 2.11}, "W": {"count": 8, "shortest_Å": 2.59, "mean_Å": 2.86}}, "charge_e": 2.13, "volume_Å³": 5.0, "moment_μB": 0.0}, "moving_most_across_the_top": "W, 2.6 Å from the guest", "at_the_end": {"neighbours": {"C": {"count": 3, "shortest_Å": 2.1, "mean_Å": 2.12}, "W": {"count": 7, "shortest_Å": 2.63, "mean_Å": 2.89}}, "charge_e": 2.05, "volume_Å³": 5.7, "moment_μB": 0.0}, "jump_Å": 2.27, "neighbours_left_behind": 5, "other_atoms_that_moved_over_1_Å": ["W 2.8", "C 1.3"], "band": [[0.0, 0.0], [0.3, 0.61], [0.8, 1.43], [1.2, 1.12], [1.4, 1.08], [1.4, 0.67], [1.6, 1.2], [1.9, 1.77], [2.1, 1.61], [2.3, 1.37]], "other_bands'_tops_eV": ["2.92 (unfinished)", "3.05 (unfinished)", "3.12 (unfinished)", "2.24 (unfinished)"], "moved_with_spin": false, "rise_in_the_cell's_pressure_from_start_to_top_GPa": 0.73}}, {"cell": 3, "solution_energy_eV": {"r²SCAN": -0.23, "PBEsol": -0.38, "RPBE": -0.2}, "barrier_eV": {"r²SCAN": 2.94, "PBEsol": 2.88, "RPBE": 2.83}, "top_over_the_element_eV": {"r²SCAN": 2.71, "PBEsol": 2.5, "RPBE": 2.63}, "end_over_start_eV": {"r²SCAN": 2.39, "PBEsol": 2.44, "RPBE": 2.38}, "log10_of_the_hop's_rate_per_s": {"100 °C": {"r²SCAN": -26.8, "PBEsol": -26.0, "RPBE": -25.3, "spread": 1.5}, "400 °C": {"r²SCAN": -8.9, "PBEsol": -8.4, "RPBE": -8.0, "spread": 0.9}}, "in_r²SCAN": {"start's_distance_from_the_void_Å": 0.2, "at_the_start": {"neighbours": {"C": {"count": 2, "shortest_Å": 1.99, "mean_Å": 2.01}, "W": {"count": 9, "shortest_Å": 2.58, "mean_Å": 2.82}}, "charge_e": 2.04, "volume_Å³": 5.2, "moment_μB": 0.0}, "host_atoms_displaced_over_1_Å_at_the_start": {}, "rise_in_the_cell's_pressure_on_insertion_GPa": 2.37, "estimated_change_at_a_relaxed_volume_eV": {"solution_energy": -0.08, "barrier": -0.02}, "at_the_top": {"neighbours": {"C": {"count": 2, "shortest_Å": 1.96, "mean_Å": 2.02}, "W": {"count": 8, "shortest_Å": 2.51, "mean_Å": 2.79}}, "charge_e": 2.04, "volume_Å³": 5.2, "moment_μB": 0.0}, "moving_most_across_the_top": "the guest", "at_the_end": {"neighbours": {"C": {"count": 2, "shortest_Å": 2.05, "mean_Å": 2.14}, "W": {"count": 9, "shortest_Å": 2.49, "mean_Å": 2.83}}, "charge_e": 1.95, "volume_Å³": 5.6, "moment_μB": 0.0}, "jump_Å": 2.85, "neighbours_left_behind": 7, "other_atoms_that_moved_over_1_Å": ["W 1.9"], "band": [[0.0, 0.0], [0.2, 0.19], [0.6, 1.05], [0.8, 1.85], [1.3, 2.15], [1.7, 2.23], [2.0, 2.49], [2.2, 2.77], [2.8, 2.36], [2.8, 2.48], [2.9, 2.39]], "band's_warnings": ["neb_end_point"], "other_bands'_tops_eV": ["2.50 (to no well)", "2.58 (to no well)", "3.82 (unfinished)", "4.33 (unfinished)"], "moved_with_spin": false, "rise_in_the_cell's_pressure_from_start_to_top_GPa": 0.31}}, {"cell": 3, "took_the_site_of_a_host_atom": "W", "solution_energy_eV": {"r²SCAN": 0.52, "PBEsol": 0.41, "RPBE": 0.51}, "barrier_eV": {"PBEsol": 2.21, "RPBE": 1.85}, "top_over_the_element_eV": {"r²SCAN": 2.42, "PBEsol": 2.62, "RPBE": 2.36}, "end_over_start_eV": {"r²SCAN": 1.18, "PBEsol": 1.48, "RPBE": 1.12}, "log10_of_the_hop's_rate_per_s": {"100 °C": {"r²SCAN": -12.7, "PBEsol": -17.0, "RPBE": -12.1, "spread": 4.9}, "400 °C": {"r²SCAN": -1.0, "PBEsol": -3.4, "RPBE": -0.7, "spread": 2.7}}, "in_r²SCAN": {"start's_distance_from_the_void_Å": 2.1, "at_the_start": {"neighbours": {"C": {"count": 3, "shortest_Å": 2.0, "mean_Å": 2.05}, "W": {"count": 10, "shortest_Å": 2.55, "mean_Å": 2.92}}, "charge_e": 2.31, "volume_Å³": 4.2, "moment_μB": 0.0, "atoms_near": "C 0.59 1.08 -1.58; C -0.55 -1.97 0.22; C -0.26 0.62 1.99; W -1.41 1.69 -1.29; W 1.79 -1.85 0.58; W 2.35 0.02 -1.40; W -0.46 -1.52 2.28; W -2.35 0.98 1.36; W -0.08 2.64 1.22; W -2.10 -0.92 -1.96; W 0.28 -0.26 -3.17; W 0.20 -2.81 -1.61; W 1.69 0.34 2.76; W 1.64 2.73 -0.80; W -2.72 -2.03 0.49; C -2.64 -0.95 2.24; C 1.61 -1.75 2.70"}, "host_atoms_displaced_over_1_Å_at_the_start": {"C": 3, "W": 2}, "rise_in_the_cell's_pressure_on_insertion_GPa": 2.49, "estimated_change_at_a_relaxed_volume_eV": {"solution_energy": -0.09, "barrier": -0.24}, "at_the_top": {"neighbours": {"C": {"count": 1, "shortest_Å": 1.96, "mean_Å": 1.96}, "W": {"count": 7, "shortest_Å": 2.56, "mean_Å": 2.65}}, "charge_e": 2.02, "volume_Å³": 5.4, "moment_μB": 0.0}, "moving_most_across_the_top": "W, 3.5 Å from the guest", "at_the_end": {"neighbours": {"C": {"count": 2, "shortest_Å": 2.1, "mean_Å": 2.14}, "W": {"count": 9, "shortest_Å": 2.67, "mean_Å": 2.89}}, "charge_e": 1.99, "volume_Å³": 6.0, "moment_μB": 0.0}, "jump_Å": 3.01, "neighbours_left_behind": 8, "other_atoms_that_moved_over_1_Å": ["W 2.5", "C 1.4"], "band": [[0.0, 0.0], [0.9, 0.39], [1.3, 0.92], [1.4, 1.62], [1.5, 1.55], [1.5, 1.75], [1.6, 1.66], [1.7, 1.79], [1.9, 1.7], [2.4, 1.57], [3.0, 1.13]], "other_bands'_tops_eV": ["2.35 (unfinished)", "2.68 (unfinished)", "2.78 (unfinished)", "5.68 (unfinished)"], "moved_with_spin": false, "rise_in_the_cell's_pressure_from_start_to_top_GPa": 2.34}}], "run_times": ["a search for paths on the learned potential PET-MAD-S 1.6 (109 atoms): 9,150 s on 16 vCPUs (AMD EPYC).", "r²SCAN relaxations and elastic bands in our DFT code, for a guest in a void, 14 runs (109 atoms): 21 to 142 s each on one H200.", "searches for saddles and their ends with a learned potential, and not DFT, 6 runs (109 atoms): 47 to 85 s each on one shared H100.", "a search for paths on the learned potential PET-MAD-S 1.6, 2 runs (109 atoms): 1,523 to 1,546 s each on 4 vCPUs (Intel Xeon).", "searches for lower electronic states, and single points in r²SCAN, PBEsol and RPBE, in our DFT code, 11 runs (108 to 109 atoms): 27 to 103 s each on one H200.", "r²SCAN relaxation of an element's crystal in our DFT code (1 atoms): 6 s on 8 vCPUs (AMD EPYC).", "PBEsol relaxation of an element's crystal in our DFT code (1 atoms): 5 s on 8 vCPUs (AMD EPYC).", "RPBE relaxation of an element's crystal in our DFT code (1 atoms): 6 s on 8 vCPUs (AMD EPYC)."]}